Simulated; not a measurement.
{"formula": "La2Zr2O7", "space_group": "Fd-3m", "property": "point defect", "of": {"defect": "Al on Zr's site"}, "method": {"name": "r²SCAN supercell at one k-point, searched from several starting structures in PBEsol, relaxed in VASP, given its energies by single points in our DFT code, corrected for its size, and set against HSE06's band edges", "program": "VASP 6.6.1 for the supercells' structures, with our DFT code for their energies, our DFT code for the band edges and the permittivity, and pydefect 0.10.1 for the correction", "known_error": "Twenty-four acceptors' levels were 0.26 eV from measured ones on average, and mostly too deep; formation energies were 0.5 eV off for Schottky and Frenkel pairs, nearly all in halides, and a like calculation of neutral oxygen vacancies was 0.8 eV off. All those tests but the oxygen vacancies' had VASP's energies for the supercells, and not our DFT code's. The cells weren't relaxed again in our DFT code, which would usually change the energies only slightly."}, "notes": ["This Al has no valence electron left to give once the defect's charge is −1, so at +3 the further holes are on the host's atoms, some of which may have formed a new bond. Only the nearest neighbours are listed, so longer bonds may be left out. HSE06 often makes so wide a gap too narrow, by a few tenths of an eV or, in the widest, by over 2 eV, so levels may lie further from one edge or both than is given, and one just inside the true gap may be missed. The edges' error also passes into the formation energies of charged states, and of those with a shallow or localised carrier.", "The remaining notes are on the crystal's structure and ground state.", "The gap in r²SCAN is typically 20 to 30% too narrow, by our tests."], "caution": "Some of these results are doubtful; see the notes after them.", "values": {"host_band_gap_eV": 5.6, "stable_charges": null, "transition_levels": [{"charges": "+3/+2", "above_valence_band_eV": 1.05, "below_conduction_band_eV": 4.55}, {"charges": "+2/+1", "above_valence_band_eV": null, "below_conduction_band_eV": null}, {"charges": "+1/-1", "above_valence_band_eV": null, "below_conduction_band_eV": null}], "formation_energy_with_fermi_level_at_valence_band_top_eV": {"+3": null, "+2": -0.05, "+1": null, "-1": 3.77}, "formation_energy_with_fermi_level_in_mid_gap_eV": 0.97, "growth_for_these_energies": {"favours_the_defect": "most", "chemical_potentials_from_elements_at_0_K_eV": {"Al": -6.76, "Zr": -9.03}, "in_equilibrium_with": ["O₂ gas at 1000 K and 1 bar", "solid LaAlO₃ from the Materials Project"]}, "unpaired_electrons": {"+3": null, "+2": 1, "+1": 0, "-1": 0}}, "structure": {"origin_choice": 2, "cell": {"a": 10.814}, "sites": [["La", "16c", 0, 0, 0], ["Zr", "16d", 0.5, 0.5, 0.5], ["O", "8a", 0.125, 0.125, 0.125], ["O", "48f", 0.4184, 0.125, 0.125]], "relaxed_in": "r²SCAN", "starting_structure": "a measured one from the Crystallography Open Database"}, "ground_state": {"method": "r²SCAN", "program": "our DFT code", "energy_above_hull_meV_per_atom": 0, "magnetic_order": "none"}, "notes_on_the_results": {"notes": ["Charges from +3 to −1 were calculated, in a supercell of 88 atoms whose images lie 10.8 Å apart. There, at one mean-value k-point, away from Γ, VASP relaxed 17 defect structures with PBEsol, and then, with r²SCAN, the best at each charge that the defect held. A relaxation stops, often at its first step in the second functional, once it is predicted to gain under 4 meV more in the first or 8 meV in the second, and that gain is counted. One that runs out of steps may have up to 50 meV left. The size correction (after Kumagai and Oba) uses a static permittivity of 30.", "Aligned by the mean electrostatic potential, HSE06's valence-band top lies 0.73 eV below r²SCAN's, and its conduction-band bottom 0.32 eV above r²SCAN's, whose gap is 4.55 eV with the supercell's settings. Unless it is said below, a deep level stays put while those edges move, so its depth changes by that edge's shift.", "The formation energies and levels are from single points in our DFT code with r²SCAN, at the same k-point, on the structures that VASP relaxed: the perfect cell's and the defect's at charges of +3, +2, +1, 0 and −1, and also as the trapped hole distorts it. The elements' energies are our DFT code's too, as the chemical potentials are. The structures, the spins, the orbitals that decide which states count and the relaxation that follows a capture are VASP's. So are r²SCAN's own gap and band edges above.", "At a charge of −1, it has 6 O at 1.99 Å, where Zr had 6 O at 2.11 Å. At a charge of +2, with one unpaired electron and 73% of the atoms' spin on two O, it has 5 O at 1.77 to 1.92 Å, where Zr had 6 O at 2.11 Å (of which 1 O is now 2.55 Å away), and lies 0.5 Å off the site, and one O atom has moved 1.3 Å off its site. At a charge of +3, it has 5 O at 1.74 to 2.05 Å, where Zr had 6 O at 2.11 Å (of which 1 O is now 2.55 Å away), and lies 0.6 Å off the site, and one O atom has moved 1.5 Å off its site.", "At a charge of +1 it or the atoms near it can rearrange, but the best such structure that was found misses being stable by 0.12 eV where it comes nearest: it has 6 O at 1.84 to 2.02 Å, where Zr had 6 O at 2.11 Å, and lies 0.3 Å off the site.", "The following capture's numbers are only for information, and aren't settled, since one of its two states is never stable. At a charge of 0 the defect can capture an electron from the conduction-band bottom, which frees 4.45 eV. The atoms then move, by 4.2 amu^½ Å in mass-weighted distance, and give 1.33 eV to phonons, so the emission peaks at 3.12 eV. Of that relaxation, 0.36 eV is the correction for the cell's size, mostly for the ions' polarisation beyond it. The motion and its forces are only those within the cell. By the forces that set off that motion, the phonons' mean energy is 52 meV, and so the Huang–Rhys factor is 26. That makes the band 0.62 eV wide at half its height in the cold, and 0.71 eV at 300 K. The two states' parabolas cross 1.8 eV up, which is the classical barrier to capture without light. Any error in HSE06's gap passes into these energies. This capture is at the level (0/−1), 1.16 eV above the valence-band top and 4.45 eV below the conduction-band bottom. That isn't among the levels above, since the state at a charge of 0 misses being stable by 0.12 eV where it comes nearest. In that state the hole traps itself. 75% of its orbital is on one O. The O's bond to Al, of 1.98 Å, shortens by 0.06 Å, its bond to Zr, of 2.08 Å, lengthens by 0.19 Å, and its 2 bonds to La, of 2.64 Å, lengthen by 0.36 Å. The O moves 0.29 Å relative to those neighbours.", "The closed shell at a charge of +1 came out unstable beside a stable open one, from whose structure it wasn't started. So a lower form or spin of it may have been missed, and its energy and levels aren't settled.", "These numbers aren't settled, and are only for information. With the Fermi level at the valence-band top, the formation energy came out at 1.34 eV at a charge of +1. Counted from the valence-band top, the runs put the level (+2/−1) at 1.27 eV.", "With the Fermi level at the valence-band top, the formation energy is 2.61 eV at a charge of 0. By these runs that charge is never stable.", "O₂ is taken as no richer than at 1000 K and 1 bar, and all else is at 0 K. With the Fermi level near enough to the valence-band top, or less than 1.83 eV below the conduction-band bottom, its energy is below zero, so it would form until it had pushed the Fermi level back.", "With two or more holes, this defect may have a lower structure than the search found, since two O atoms can then bond, and not every pair was tried. So the values that this is likeliest to change aren't given, and the others are for the structures that were found.", "The remaining notes are on the crystal's structure and ground state.", "Learned potentials relaxed some other structures of this formula and put them higher, and DFT didn't calculate them, so one may still be lower."]}, "run_times": {"this_property": ["Our DFT code, r²SCAN single point, 8 runs: from 5 s (22 atoms, 3×3×3 k-mesh) to 82 s (88 atoms, 1 k-point, spin-polarised, charged cell) on 4 vCPUs, summing to 6.2 min.", "Our DFT code, HSE06 single point (22 atoms, 16 k-points): 23 s on 16 vCPUs (AMD EPYC).", "Our DFT code, r²SCAN single point with band energies, 2 runs (22 atoms, 4×4×4 k-mesh): 12 s (bands at 4 k-points) and 16 s (bands at 14 k-points) on 4 vCPUs.", "Our DFT code, r²SCAN DFPT Γ-point phonons, permittivity and Born charges with their ground state (22 atoms, 3×3×3 k-mesh, further k-points of its own for the field's response): 35 s on 16 vCPUs (AMD EPYC).", "pydefect, finite-size charge corrections, 25 runs: 2 to 5 s each on 4 vCPUs, summing to 75 s.", "Its runs, timed or not, include those on the perfect crystal, and any on an element, but not those behind its hull of competing phases."]}}